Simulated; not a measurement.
{"formula": "ZnInVF6", "space_group": "C2", "property": "band gap", "method": {"name": "HSE06, without phonons or spin–orbit coupling", "program": "dft", "known_error": "In our tests on 44 magnetic insulators of 3d metals, HSE06 missed the measured gap, mostly an edge of absorption, by 0.7 eV on average, and was usually too wide."}, "notes": ["Excitations within a partly filled d shell can absorb light far below this gap.", "HSE06 with spin–orbit coupling isn't set up here for magnets.", "Spin–orbit coupling, which is left out, may change this gap.", "Coordinates of k are in the reciprocal axes of the conventional cell.", "The remaining notes are on the crystal's structure and ground state.", "r²SCAN+U can choose the wrong magnetic order, or give one to a crystal that really has none.", "With a U, an order of the d orbitals can distort a crystal far more than it really does."], "caution": "The crystal's structure or ground state is in some doubt; see the notes after the results.", "structure": {"cell": {"a": 5.393, "b": 9.181, "c": 5.9, "beta": 90.64}, "sites": [["Zn", "2a", 0, 0, 0], ["In", "2b", 0, 0.6768, 0.5], ["V", "2a", 0, 0.3373, 0], ["F", "4c", 0.1194, 0.1741, 0.1834], ["F", "4c", 0.182, 0.4732, 0.1853], ["F", "4c", 0.1958, 0.8531, 0.184]], "relaxed_in": "r²SCAN+U (U = 1 eV on V)", "starting_structure": "a calculated one from the Alexandria database"}, "values": {"band_gap_eV": 3.23, "gap_type": "direct", "valence_top_at": "zone-boundary point k = (0, 1, 0.5)", "conduction_bottom_at": "zone-boundary point k = (0, 1, 0.5)", "least_direct_gap_eV": 3.23, "band_gap_with_spin_orbit_eV": null, "sizes_of_the_largest_moments_within_atomic_spheres_μB": {"V": 1.54}}, "ground_state": {"method": "r²SCAN+U", "program": "dft", "energy_above_hull_meV_per_atom": 49, "band_gap_eV": 1.66, "magnetic_order": "ferromagnetic", "kind_of_order_is_decided_in_this_method": false}, "notes_on_the_results": {"notes": ["Both edges belong to the majority spin.", "The remaining notes are on the crystal's structure and ground state.", "The crystal's relaxation began in space group P312 with 9 atoms in the primitive cell, and didn't keep that symmetry.", "The magnetic order is undecided, since the lowest states are too close to rank with confidence.", "The gap depends on the order: in r²SCAN+U and on the same k-points, another state, with opposed spins and no net moment, has a gap that is 0.13 eV wider."]}, "run_times": {"this_property": ["HSE06 single point with band energies (9 atoms, 48 k-points, bands at 5 k-points, spin-polarised): 44 s on 16 vCPUs (AMD EPYC)."]}}